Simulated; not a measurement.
{"formula": "La2Rh3AuSn4", "space_group": "P-4m2", "property": "electric field gradients and quadrupole couplings", "method": {"name": "r²SCAN", "program": "dft", "known_error": "These runs use's own PAW data, which differ from the ground state's."}, "notes": ["The gradients are for atoms at rest. Vzz is the tensor's principal value of largest size. A coupling is the size of eQVzz/h, for the isotope's tabulated quadrupole moment Q (Stone, IAEA, INDC(NDS)-0833, 2021). A site's number counts its element's sites in the structure's order.", "Spin–orbit coupling is left out, which can move the gradients at and beside Au and Sn. In our tests it moved some heavy elements' by next to nothing, and Bi's in Bi₂Se₃ by over half."], "caution": "Some of these results are doubtful; see the notes after them.", "structure": {"cell": {"a": 4.608, "c": 10.581}, "sites": [["La", "2g", 0, 0.5, 0.2499], ["Rh", "1a", 0, 0, 0], ["Rh", "2g", 0, 0.5, 0.624], ["Au", "1b", 0.5, 0.5, 0], ["Sn", "1c", 0.5, 0.5, 0.5], ["Sn", "1d", 0, 0, 0.5], ["Sn", "2g", 0, 0.5, 0.8664]], "relaxed_in": "r²SCAN", "starting_structure": "a calculated one from the Alexandria database"}, "values": {"sites": {"La": {"Vzz_1e21_V_per_m2": 4.41, "asymmetry": 0.45, "isotope": "139La", "quadrupole_coupling_size_MHz": 22.0, "highest_NQR_line_MHz": 4.61}, "Rh1": {"Vzz_1e21_V_per_m2": 0.74, "asymmetry": 0.0}, "Rh2": {"Vzz_1e21_V_per_m2": 0.93, "asymmetry": 0.95}, "Au": {"Vzz_1e21_V_per_m2": 4.05, "asymmetry": 0.0, "Vzz_axis": "along c", "isotope": "197Au", "quadrupole_coupling_size_MHz": 53.6, "highest_NQR_line_MHz": 26.8}, "Sn1": {"Vzz_1e21_V_per_m2": -8.06, "asymmetry": 0.0}, "Sn2": {"Vzz_1e21_V_per_m2": -8.45, "asymmetry": 0.0}, "Sn3": {"Vzz_1e21_V_per_m2": 5.96, "asymmetry": 0.36}}}, "ground_state": {"method": "r²SCAN", "program": "dft", "energy_above_hull_meV_per_atom": 33, "magnetic_order": "none"}, "notes_on_the_results": {"notes": ["By Löwdin's projections in the DFT code, Au's d orbitals hold 9.61 electrons, and dxy + dx²−y² − (dxz + dyz)/2 − dz² is +0.01, with z along the axis of Vzz. These counts move charge from anions to cations, so they compare only between sites with like neighbours, and to about 0.03 electron. A positive imbalance makes Vzz more positive, but uneven p orbitals, which aren't counted, often outweigh it.", "The gradient at Au is less sure than the known error says. Those of linear gold(I) were 11 to 38% too small, and those of square-planar gold(III) up to 1.9 mm/s off, most of all where the measured one is near zero.", "At La, Rh1, Rh2, Sn1, Sn2 and Sn3, a coarser mesh of k-points may change the gradient by up to a quarter, or by 0.04 × 10²¹ V/m² where it is small.", "Where the asymmetry is near 1, Vzz's sign and axis say little."]}, "run_times": {"this_property": ["r²SCAN single point with electric field gradients (10 atoms, 1,800 k-points): 3.0 min on 4 vCPUs (Intel Xeon).", "r²SCAN single point with electric field gradients on a coarser k-mesh as a check (10 atoms, 784 k-points): 48 s on 4 vCPUs (Intel Xeon).", "r²SCAN single point (10 atoms, 384 k-points): 53 s on 4 vCPUs (AMD EPYC).", "Together these used 19 vCPU-minutes."]}}